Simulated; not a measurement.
{"molecule": "Rh(CNMe)", "what": "How (methyl isocyanide)rhodium ionises, takes up an electron and breaks into ions, in the gas", "formula": "C2H3NRh", "ligands": {"CNMe": "methyl isocyanide"}, "about": "Each species is calculated as one molecule in vacuum, in its lowest form found. Molecules are chosen to fill series, and some have never been made.", "series": ["The ions of M(CNMe), in the gas", "The ions of RhL (L neutral), in the gas", "Ions by the loss of CNMe from M(CNMe), in the gas", "Ions by the loss of L from RhL (L neutral), in the gas"], "method": {"program": "PySCF 2.15.1, with density fitting. Our own code converges most of its orbitals, by direct minimisation, moves the atoms, and does some of its sums in a faster order.", "structures": "Relaxed in ωB97X-D3(BJ) and def2-TZVP (def2-SVP on C and H past 12 atoms), with core potentials beyond Kr, and with diffuse s and p functions for an anion. Differences of its forces gave the harmonic vibrations. Hirshfeld's charges and spins rest on spherical, spin-restricted Hartree–Fock atoms in their ground configurations, with fractional fillings.", "search": "A neutral's shapes, conformers and spins were searched with the learned potential OrbMol-v2, and then with DFT. Each ion was relaxed in its likely spins, first in def2-SVP, from the neutral's structure, from forms that the potential proposed and, with up to 8 atoms, from stretched and bent ones. It's the lowest form that any start reached, even if its bonds changed. Other isomers weren't searched for, and may lie lower.", "energies": "Differences of single points on those structures, with all electrons and scalar relativity (X2C), in x2c-TZVPPall with diffuse s, p and d functions (on H, x2c-TZVPall with a diffuse s). Each electronic state is the lowest found in ωB97X-D3(BJ), and the other methods start from it. Open shells are unrestricted, and so is a singlet where that was found to lower it. The main method is ωB97M-V, whose VV10 term is added after convergence, and B2GP-PLYP is a double hybrid. Each species has the spin that is lowest in ωB97M-V, unless all three other functionals put another lower. PBE0, and r²SCAN more so, tend to spread a hole or an extra electron too widely, which makes such ions too stable. An anion counts only if it holds its electron, in ωB97M-V and at its own structure, since the energy of one that doesn't depends on the basis.", "CCSD(T)": "On BHandHLYP's determinant of the same state, in x2c-QZVPPall with diffuse s to f functions (on H, x2c-TZVPPall with diffuse s and p). The empty orbitals are cut to the natural ones with fillings over about 10⁻⁴, and MP2 adds the rest. The valence is correlated, with the outer core of groups 1 to 12 and the filled d shell of groups 13 and 14. It isn't extrapolated to a complete basis.", "shared_terms": "Every method's value includes the same spin–orbit shift, from two-component X2C with Boettger's screening, in a split-valence basis, with 30% exact and 70% non-collinear Slater exchange, whose spin part is scaled where a transition metal's spin would otherwise change. In tests that scaling itself lowered a state by up to 0.14 eV (2% of an ionisation energy), and which states had it isn't recorded. The shift can also miss much of a degenerate level's lowering, which matters most in small radicals of heavy metals. Adiabatic values and thresholds are for 0 K, with the same unscaled zero-point energies. Vertical ones have none. An affinity is positive where the anion lies below the neutral.", "neutrals_whose_search_was_refined_in_PBE0-D3(BJ)_in_dft": ["CNMe"]}, "checks_against_measurements": ["On 24 measured vertical ionisation energies of transition metals' compounds (d⁰ and d¹⁰ halides and oxides, metallocenes and two carbonyls), ωB97M-V is off by a mean of 0.22 eV (2.3%), which passes the limit of 5% that was set beforehand, as do its trends. It had no case like this one, so this counts as unchecked.", "On 23 measured adiabatic ionisation energies of transition metals' compounds (small oxides, carbonyls, Cp compounds and three monofluorides), ωB97M-V is off by a mean of 0.22 eV (2.9%), which passes the limit of 5% that was set beforehand, as do its trends. It had no case like this one, so this counts as unchecked.", "On 36 measured adiabatic electron affinities of transition metals' compounds (mostly oxides and carbonyls, with only two halides), ωB97M-V is off by a mean of 0.20 eV (9.8%), which passes the limit of 12% that was set beforehand, as do its trends. It had no case like this one, so this counts as unchecked.", "On 14 measured vertical detachment energies (two thirds of them of metal halides' closed-shell anions), ωB97M-V is off by a mean of 0.13 eV (2.7%), but that is too few to judge. It gave no value for 1 more. Its mean signed error is -2.0%, and its largest is 0.22 eV. Its differences between related molecules are 17% off, and 5 of the 5 that are clearly not zero have the right sign. The other methods' mean errors are PBE0-D3(BJ) 11.1% on 14, r²SCAN-D4 15.0% on 14, B2GP-PLYP-D3(BJ) 5.4% on 14, CCSD(T) 1.2% on 14.", "On 16 measured thresholds of dissociative ionisation (of halomethanes, three hydrides and three carbonyls), ωB97M-V is off by a mean of 0.25 eV (2.1%), which passes the limit of 3% that was set beforehand, as do its trends. It had no case like this one, so this counts as unchecked.", "Vertical affinities and the other thresholds have no check of their own."], "check_of_the_search": "120 of these molecules, of up to 25 atoms, were drawn at random and calculated again from other starts, with twice the search. Of 63 main-group ones, 59 kept their ionisation energies and adiabatic affinity within 0.05 eV (about 0.5% of an ionisation energy), and in 1 a value changed by over 0.2 eV or only one search found the ion. Of 57 with a transition metal, 54 kept their ionisation energies and adiabatic affinity within 0.05 eV (about 0.5% of an ionisation energy), and in none a value changed by over 0.2 eV or only one search found the ion.", "check_in_a_second_code": "Psi4 1.11 repeated ωB97M-V's single points for 56 small molecules drawn at random, from its own first guess and with no search for the electronic state. Of 99 adiabatic ionisation energies and affinities, 88 agree within 0.02 eV (about 0.2% of an ionisation energy, or 1% of an affinity), and 9 differ by over 0.1 eV. In 8 of those Psi4's total energies are the higher, as they would be if it stopped in a higher state. The median difference is 0.3 meV. ", "doubts": ["One determinant may give only part of the spin–orbit lowering of the free Rh, so thresholds that produce it may be too high.", "One determinant may give only part of the spin–orbit lowering of the free Rh⁺, so thresholds that produce it may be too high.", "One determinant may give only part of the spin–orbit lowering of the free Rh⁻, so thresholds that produce it may be too high.", "Some of these results are doubtful; see the notes after them."], "ionisation": {"vertical_ionisation_energy": {"eV": {"ωB97M-V": 6.56, "PBE0-D3(BJ)": 6.55, "r²SCAN-D4": 6.65, "B2GP-PLYP-D3(BJ)": 6.74, "CCSD(T)": 6.66}, "agreement": "They agree on its sign, and span 0.19 eV (3% of ωB97M-V's).", "of_which_eV": {"spin–orbit": 0.01}}, "adiabatic_ionisation_energy": {"eV": {"ωB97M-V": 6.42, "PBE0-D3(BJ)": 6.51, "r²SCAN-D4": 6.67, "B2GP-PLYP-D3(BJ)": 6.68, "CCSD(T)": 6.6}, "agreement": "They agree on its sign, and span 0.26 eV (4% of ωB97M-V's).", "of_which_eV": {"zero-point": 0.02, "spin–orbit": 0.01}}, "the_ion's_relaxation_from_the_neutral's_structure_in_ωB97M-V_eV": -0.16, "the_orbital_that_is_emptied_in_ωB97M-V": {"percent_on": {"Rh 4d": 60, "Rh 5s": 30, "C 2p": 5}, "rms_radius_Å": 1.5, "without_that_electron_it_is_a": "triplet"}}, "attachment": {"vertical_electron_affinity": {"eV": {"ωB97M-V": -0.06, "PBE0-D3(BJ)": 0.23, "r²SCAN-D4": 0.45, "B2GP-PLYP-D3(BJ)": 0.43, "CCSD(T)": 0.31}, "agreement": "They disagree on its sign, and span 0.51 eV (850% of ωB97M-V's).", "of_which_eV": {"spin–orbit": -0.07}}, "adiabatic_electron_affinity": {"eV": {"ωB97M-V": 0.39, "PBE0-D3(BJ)": 0.72, "r²SCAN-D4": 1.02, "B2GP-PLYP-D3(BJ)": 1.18, "CCSD(T)": 1.07}, "agreement": "They agree on its sign, and span 0.79 eV (203% of ωB97M-V's).", "of_which_eV": {"zero-point": 0.02, "spin–orbit": -0.08}}, "anion's_vertical_detachment_energy": {"eV": {"ωB97M-V": 0.85, "PBE0-D3(BJ)": 1.03, "r²SCAN-D4": 1.23, "B2GP-PLYP-D3(BJ)": 1.58, "CCSD(T)": 1.39}, "agreement": "They agree on its sign, and span 0.73 eV (86% of ωB97M-V's).", "of_which_eV": {"spin–orbit": -0.07}}, "the_ion's_relaxation_from_the_neutral's_structure_in_ωB97M-V_eV": -0.43, "the_extra_electron's_orbital_in_the_relaxed_anion_in_ωB97M-V": {"percent_on": {"Rh 5s": 54, "Rh 4d": 40}, "rms_radius_Å": 1.9, "without_that_electron_it_is_a": "doublet"}}, "breaking": {"a_threshold_is": "The least energy that an electron has to bring, for two parts at rest in their lowest forms. An ion can appear later than that, since no barrier or rate of breaking is calculated, and attachment happens only at the molecule's resonances, which aren't calculated either. A negative threshold means that the step gives out energy. To break a bond into neutrals or an ion pair, an electron usually has to excite the molecule first, which can take several eV more than the energy given. Only the breaks that are listed were calculated, and another, such as one within a ligand or the loss of H2 or HX, may need less.", "breaks": [{"parts": [{"species": "Rh", "name": "rhodium atom", "spins": {"Rh": "quartet", "Rh⁺": "triplet", "Rh⁻": "triplet"}, "in_ωB97M-V_eV": {"adiabatic ionisation energy": 7.11, "adiabatic electron affinity": 1.0}}, {"species": "CNMe", "name": "methyl isocyanide", "spins": {"CNMe": "singlet", "CNMe⁺": "doublet", "CNMe⁻": "doublet"}, "in_ωB97M-V_eV": {"adiabatic ionisation energy": 11.43, "adiabatic electron affinity, to CNMe⁻ (as loosely held pieces)": -0.23}, "notes": ["CNMe⁻ has 1 stretched or broken N–C bond (3.40 Å). Without the long bond, its pieces are CN (Hirshfeld charge -0.92) and CH3 (Hirshfeld charge -0.08).", "In the search's def2-SVP, the lowest form with the neutral's bonds is a doublet 0.9 eV higher, which may not be a minimum."]}], "thresholds": [{"bond dissociation energy at 0 K": "Rh(CNMe) → Rh + CNMe", "eV": {"ωB97M-V": 2.11, "PBE0-D3(BJ)": 2.14, "r²SCAN-D4": 2.33, "B2GP-PLYP-D3(BJ)": 2.31, "CCSD(T)": 2.15}, "agreement": "They agree on its sign, and span 0.22 eV (10% of ωB97M-V's).", "of_which_eV": {"zero-point": -0.04, "spin–orbit": 0.01}}, {"dissociative ionisation": "e⁻ + Rh(CNMe) → Rh⁺ + CNMe + 2 e⁻", "eV": {"ωB97M-V": 9.22, "PBE0-D3(BJ)": 9.67, "r²SCAN-D4": 10.04, "B2GP-PLYP-D3(BJ)": 9.71, "CCSD(T)": 9.58}, "agreement": "They agree on its sign, and span 0.82 eV (9% of ωB97M-V's).", "of_which_eV": {"zero-point": -0.04, "spin–orbit": 0.0}, "dissociation_energy_of_Rh(CNMe)⁺_into_these_in_ωB97M-V_eV": 2.81}, {"dissociative ionisation": "e⁻ + Rh(CNMe) → Rh + CNMe⁺ + 2 e⁻", "eV": {"ωB97M-V": 13.55, "PBE0-D3(BJ)": 13.32, "r²SCAN-D4": 13.39, "B2GP-PLYP-D3(BJ)": 13.58, "CCSD(T)": 13.41}, "agreement": "They agree on its sign, and span 0.26 eV (2% of ωB97M-V's).", "of_which_eV": {"zero-point": -0.04, "spin–orbit": 0.01}, "dissociation_energy_of_Rh(CNMe)⁺_into_these_in_ωB97M-V_eV": 7.13}, {"dissociative attachment": "e⁻ + Rh(CNMe) → Rh⁻ + CNMe", "eV": {"ωB97M-V": 1.11, "PBE0-D3(BJ)": 1.23, "r²SCAN-D4": 1.32, "B2GP-PLYP-D3(BJ)": 1.34, "CCSD(T)": 1.01}, "agreement": "They agree on its sign, and span 0.33 eV (30% of ωB97M-V's).", "of_which_eV": {"zero-point": -0.04, "spin–orbit": 0.0}, "dissociation_energy_of_Rh(CNMe)⁻_into_these_in_ωB97M-V_eV": 1.5}, {"dissociative attachment": "e⁻ + Rh(CNMe) → Rh + CNMe⁻ (as loosely held pieces)", "eV": {"ωB97M-V": 2.35, "PBE0-D3(BJ)": 2.46, "r²SCAN-D4": 2.43, "B2GP-PLYP-D3(BJ)": 2.49, "CCSD(T)": 2.31}, "agreement": "They agree on its sign, and span 0.18 eV (8% of ωB97M-V's).", "of_which_eV": {"zero-point": -0.29, "spin–orbit": 0.01}, "dissociation_energy_of_Rh(CNMe)⁻_into_these_in_ωB97M-V_eV": 2.73}, {"ion pair": "e⁻ + Rh(CNMe) → Rh⁺ + CNMe⁻ (as loosely held pieces) + e⁻", "eV": {"ωB97M-V": 9.45, "PBE0-D3(BJ)": 9.98, "r²SCAN-D4": 10.13, "B2GP-PLYP-D3(BJ)": 9.89, "CCSD(T)": 9.74}, "agreement": "They agree on its sign, and span 0.68 eV (7% of ωB97M-V's).", "of_which_eV": {"zero-point": -0.29, "spin–orbit": 0.0}}]}], "notes": ["In ωB97M-V the lowest dissociative ionisation here is e⁻ + Rh(CNMe) → Rh⁺ + CNMe + 2 e⁻, at 9.22 eV. It's the lowest in the other methods too.", "In ωB97M-V the lowest dissociative attachment here is e⁻ + Rh(CNMe) → Rh⁻ + CNMe, at 1.11 eV. It's the lowest in the other methods too."]}, "structures": [{"species": "Rh(CNMe)", "spin": "doublet", "⟨S²⟩_in_ωB97M-V": 0.75, "spins_relaxed": ["doublet", "quartet"], "starts_relaxed": {"by the learned potential": 54, "by DFT": 10}, "in_ωB97X-D3(BJ)": {"parts": [{"part": "Rh", "count": 1, "Hirshfeld_charge_e": 0.01, "Hirshfeld_spin": 1.02}, {"part": "CNMe", "count": 1, "distances_Å": {"Rh–C": 1.864}, "Hirshfeld_charge_e": -0.01, "Hirshfeld_spin": -0.02}], "zero_point_energy_eV": 1.281, "harmonic_wavenumbers_cm⁻¹": "104 108 313 314 390 1041 1151 1151 1464 1500 1500 2264 3070 3148 3148", "atoms_Å": "Rh 0.000 0.000 0.000; C 0.570 -0.631 1.659; N 0.927 -1.028 2.699; C 1.362 -1.516 3.958; H 0.519 -1.564 4.650; H 2.124 -0.852 4.370; H 1.786 -2.516 3.842"}}, {"species": "Rh(CNMe)⁺", "spin": "triplet", "⟨S²⟩_in_ωB97M-V": 2.0, "spins_relaxed": ["singlet", "triplet"], "electronic_energies_of_other_low_spins_over_this_one_eV": {"singlet": {"ωB97M-V": 0.22, "PBE0-D3(BJ)": 0.25, "r²SCAN-D4": 0.32, "B2GP-PLYP-D3(BJ)": 0.3, "note": "This is a mixture of spins (⟨S²⟩ is 0.83 in ωB97M-V), so the pure singlet's gap may differ much. It's probably about twice as large."}}, "starts_relaxed": {"by the learned potential": 40, "by DFT": 6}, "in_ωB97X-D3(BJ)": {"parts": [{"part": "Rh", "count": 1, "Hirshfeld_charge_e": 0.69, "Hirshfeld_spin": 1.94}, {"part": "CNMe", "count": 1, "distances_Å": {"Rh–C": 1.993}, "Hirshfeld_charge_e": 0.31, "Hirshfeld_spin": 0.06}], "zero_point_energy_eV": 1.298, "harmonic_wavenumbers_cm⁻¹": "146 148 308 379 381 960 1151 1151 1457 1486 1486 2401 3099 3197 3197", "atoms_Å": "Rh 0.000 0.000 0.000; C 0.610 -0.671 1.775; N 0.962 -1.057 2.797; C 1.400 -1.541 4.075; H 0.539 -1.589 4.740; H 2.146 -0.851 4.468; H 1.832 -2.531 3.941"}}, {"species": "Rh(CNMe)⁻", "spin": "singlet", "spins_relaxed": ["singlet", "triplet"], "electronic_energies_of_other_low_spins_over_this_one_eV": {"triplet": {"ωB97M-V": 0.55, "PBE0-D3(BJ)": 0.58, "r²SCAN-D4": 0.65, "B2GP-PLYP-D3(BJ)": 1.09}}, "starts_relaxed": {"by the learned potential": 36, "by DFT": 7}, "in_ωB97X-D3(BJ)": {"parts": [{"part": "Rh", "count": 1, "Hirshfeld_charge_e": -0.52}, {"part": "CNMe", "count": 1, "distances_Å": {"Rh–C": 1.719}, "Hirshfeld_charge_e": -0.48}], "zero_point_energy_eV": 1.261, "harmonic_wavenumbers_cm⁻¹": "72 136 357 465 605 1063 1126 1141 1433 1499 1503 1813 3004 3053 3070", "atoms_Å": "Rh 0.000 0.000 0.000; C 0.978 0.069 1.412; N 1.688 0.129 2.425; C 1.697 -0.932 3.412; H 1.028 -1.758 3.141; H 1.388 -0.545 4.391; H 2.711 -1.335 3.528"}}], "notes_on_the_results": {"doubts": ["ωB97M-V is 0.68 eV from CCSD(T) for the adiabatic electron affinity (and over 0.35 eV for the vertical electron affinity, the anion's vertical detachment energy and 1 threshold), so the main value is unsure.", "CCSD(T) is unsure, since its triples move it by 0.64 eV for e⁻ + Rh(CNMe) → Rh⁺ + CNMe + 2 e⁻ (and over 0.6 eV for 1 more threshold).", "The doublet of Rh lies too close to its quartet to be sure of its spin.", "In the reference determinant of CCSD(T), Rh(CNMe)⁻ at the neutral's structure is a mixture of spins (⟨S²⟩ is 0.71, against 0.00 for a pure singlet), which makes CCSD(T) less sure.", "In B2GP-PLYP-D3(BJ), Rh(CNMe) at the anion's structure slid away from the electronic state that it started in."]}, "run_times": ["search over shapes, conformers and spins, with the learned potential OrbMol-v2 (7 atoms): 27 s on 4 vCPUs (AMD EPYC).", "ωB97X-D3(BJ) relaxations of a neutral species, with its vibrations, and its single points in four functionals and with spin–orbit coupling, and its ions at that structure, its Hartree–Fock orbitals and its dipole in small fields, in PySCF, 3 runs (1 to 7 atoms): 98 to 880 s each on 4 vCPUs (AMD EPYC, Intel Xeon).", "CCSD(T) in a quadruple-zeta basis, in PySCF, 6 runs (7 atoms): 100 to 1,262 s each on 16 vCPUs (AMD EPYC, Intel Xeon).", "search over the ions' shapes, conformers and spins, with the learned potential OrbMol-v2, 2 runs (6 to 7 atoms): 18 to 55 s each on 4 vCPUs (AMD EPYC, Intel Xeon).", "ωB97X-D3(BJ) relaxations of a cation, with its vibrations, and its single points in four functionals and with spin–orbit coupling, in PySCF, 3 runs (1 to 7 atoms): 38 to 617 s each on 4 vCPUs (AMD EPYC).", "ωB97X-D3(BJ) relaxations of an anion, with its vibrations, and its single points in four functionals and with spin–orbit coupling, in PySCF, 3 runs (1 to 7 atoms): 69 to 1,263 s each on 4 vCPUs (AMD EPYC).", "CCSD(T) in a quadruple-zeta basis, in PySCF, 6 runs (1 to 6 atoms): 29 to 83 s each on 4 vCPUs (AMD EPYC, Intel Xeon)."]}